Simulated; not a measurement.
{"formula": "BaCoZn2Ge", "space_group": "P4/mmm", "property": "magnetic ground state among collinear orders", "method": {"name": "r²SCAN", "program": "dft", "known_error": "On metals of V to Ni other than oxides and halides in our tests, it told rightly whether a magnet has a net moment or is an antiferromagnet in 82 of 96, made strong magnets' net moments 14% too large on average, and gave moments to 13 of 22 that have no magnetic order. Its competing phases and elements may have used any of our builds. Put on one zero, their energies agreed within 0.13 meV per atom in nine of ten, but about one magnetic run in fifty ended in another state."}, "notes": ["The moments are spins alone, and a site's is that within a sphere whose radius is about 0.4 of its atom's shortest bond.", "The polarisation is averaged over about 0.1 eV.", "Moments that are too large can reverse the polarisation's sign, as they do in iron.", "r²SCAN puts the magnetic metals Cr, Fe and Co too low in energy beside many of their compounds, so one that has been made can seem unstable, most of all where that element is among its competing phases.", "In our tests r²SCAN made most magnetic metals' net moments too large, a few by over half. A weak moment can be several times too large, and even a large one may not be real."], "caution": "Some of these results are doubtful; see the notes after them.", "structure": {"cell": {"a": 4.767, "c": 4.544}, "sites": [["Ba", "1a", 0, 0, 0], ["Co", "1d", 0.5, 0.5, 0.5], ["Zn", "2e", 0, 0.5, 0.5], ["Ge", "1c", 0.5, 0.5, 0]], "relaxed_in": "r²SCAN", "starting_structure": "a calculated one from the Alexandria database"}, "values": {"magnetic_order": "ferromagnetic", "kind_of_order_is_decided_in_this_method": true, "net_moment_μB_per_formula_unit": 0.94, "magnetisation_T": 0.11, "site_moments_μB": {"Ba": 0.07, "Co": 0.78}, "spin_polarisation_at_fermi_level_percent": 38, "list_of_orders": [{"order": "parallel spins", "energy_meV_per_magnetic_atom": 0}, {"order": "spins opposed in 1/4 of the Co–Co pairs at 4.77 Å", "energy_meV_per_magnetic_atom": 9.8}, {"order": "spins opposed in half of the Co–Co pairs at 4.77 Å", "energy_meV_per_magnetic_atom": 20}, {"order": "spins opposed in all of the Co–Co pairs at 4.77 Å", "energy_meV_per_magnetic_atom": 34}]}, "ground_state": {"method": "r²SCAN", "program": "dft", "energy_above_hull_meV_per_atom": 183}, "notes_on_the_results": {"notes": ["By their coarse meshes of k-points, the list's energies can be several meV off.", "This is the lowest state found from eight collinear starts. The list's distances and energies, per Co, are from rougher runs with fewer k-points, on the structure relaxed from parallel spins. With the two compared states relaxed and with the full k-points, the best other state of short period (spins opposed in half of the pairs at 4.77 Å) lies 14.7 meV per Co higher. An order that turns over less often, as with two layers up and two down, or unevenly, as with one spin in four, lies closer to parallel spins, at +6.5 meV per Co with the full k-points, but isn't counted as the best other state. The list leaves out the state without moments, which lies at +39."]}}